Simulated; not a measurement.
{"series": "Knocking H, kicked with any ligands of its own, off GaN, along the normal", "what_changes": "the face and its ending, and with them the slab", "about": "These values are gathered from the members' own records, and the series may have further members that aren't given here. A pair of members is compared in the methods that have both. The methods disagree on it if two put it in opposite orders, each by more than any stated margin, and it's otherwise too close to tell if one is within that margin. Signs are counted likewise. A percentage is null where the mean size is within the margin. Agreement between methods doesn't show that they're right.", "quantities": [{"quantity": "the least kick that takes it off, in eV", "methods_and_checks": ["Molecular dynamics in r²SCAN in VASP, on few k-points, with each threshold found to within 3%. Where surfaces are compared, each has one site, chosen for its few bonds to the host, and beside a foreign atom if any is. It needn't be the easiest site. A group's atoms all get the same velocity, and the threshold for a recoil of just one of them could be quite different. A sample was searched again in other functionals. Three thresholds in r²SCAN were checked against electron-beam damage. A threshold's largest part is the energy to free an atom, which was checked by 24 elements' cohesive energies, without zero-point or spin–orbit terms. In r²SCAN those are a mean of 0.36 eV (6%) off, and the differences between elements 0.51 eV (25%), of which 94% have the right sign. The three thresholds meet the marks that were set beforehand, and those differences miss theirs, of 20%. Neither check has a surface of this sort, so it's unchecked."], "members": [{"member": "GaN(0001), with H on three in four of the top Ga atoms: H from atom 105, with 1 bond to Ga", "r²SCAN": 3.55}, {"member": "GaN(10-10), with one F on each top Ga and one H on each top N: H from atom 102, with 1 bond to N", "r²SCAN": 5.33}]}, {"quantity": "the frozen removal energy, in eV", "methods_and_checks": ["In VASP, on few k-points. The energy to take the kicked atoms far away with every atom frozen, theirs and the slab's, as single points on the r²SCAN structure. The slab and the free atoms are each neutral, and each the lowest that a few starting spins led to. The other methods start from r²SCAN's electronic states, and only rVV10 has long-range dispersion. Nothing relaxes, so it's more than a desorption energy. It can't be measured."], "members": [{"member": "GaN(0001), with H on three in four of the top Ga atoms: H from atom 105, with 1 bond to Ga", "r²SCAN": 3.52, "r²SCAN+rVV10": 3.54, "PBEsol": 3.52, "RPBE": 3.31, "HSE06": 3.5}, {"member": "GaN(10-10), with one F on each top Ga and one H on each top N: H from atom 102, with 1 bond to N", "r²SCAN": 5.14, "r²SCAN+rVV10": 5.18, "PBEsol": 5.35, "RPBE": 4.93, "HSE06": 5.25}], "agreement": {"margin": 0.1, "all methods": {"on_each_member's_sign": {"agree": 2, "disagree": 0}, "on_each_pair's_order": {"agree": 1, "disagree": 0}}, "r²SCAN+rVV10 against r²SCAN": {"on_each_member's_sign": {"agree": 2, "disagree": 0}, "on_each_pair's_order": {"agree": 1, "disagree": 0}, "mean_difference": 0.03, "mean_absolute_difference_as_percent_of_the_mean_size": 0.7, "mean_absolute_difference_in_changes_between_members_as_percent_of_their_mean_size": 1.2}, "PBEsol against r²SCAN": {"on_each_member's_sign": {"agree": 2, "disagree": 0}, "on_each_pair's_order": {"agree": 1, "disagree": 0}, "mean_difference": 0.105, "mean_absolute_difference_as_percent_of_the_mean_size": 2.4, "mean_absolute_difference_in_changes_between_members_as_percent_of_their_mean_size": 13.0}, "RPBE against r²SCAN": {"on_each_member's_sign": {"agree": 2, "disagree": 0}, "on_each_pair's_order": {"agree": 1, "disagree": 0}, "mean_difference": -0.21, "mean_absolute_difference_as_percent_of_the_mean_size": 4.8, "mean_absolute_difference_in_changes_between_members_as_percent_of_their_mean_size": 0.0}, "HSE06 against r²SCAN": {"on_each_member's_sign": {"agree": 2, "disagree": 0}, "on_each_pair's_order": {"agree": 1, "disagree": 0}, "mean_difference": 0.045, "mean_absolute_difference_as_percent_of_the_mean_size": 1.5, "mean_absolute_difference_in_changes_between_members_as_percent_of_their_mean_size": 8.0}}}]}